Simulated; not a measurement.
{"formula": "KMnCuAs2", "space_group": "I-4m2", "property": "relaxed structure and formation energy", "method": {"name": "r²SCAN", "program": "dft", "known_error": "On magnetic metals in our tests, it missed measured formation enthalpies by 0.08 eV per atom and volumes by 2% on average. Its competing phases and elements may have used any of our builds. Put on one zero, their energies agreed within 0.13 meV per atom in nine of ten, but about one magnetic run in fifty ended in another state."}, "notes": ["A learned potential took the relaxation's first steps, and DFT finished it. No distortion of lower symmetry was looked for, except any that an order of spins or orbitals brings, so the crystal may be unstable against one.", "The hull is built from a list of measured and predicted phases of these elements, in the same method. Most of those were relaxed by a learned potential and then loosely by DFT, which in a few left the potential's cell as it was.", "In our tests the cohesive energies of 22 transition metals missed by 0.4 eV per atom on average, and a compound carries its elements' errors in proportion.", "The states at the Fermi level are averaged over about 0.1 eV.", "Our list of phases has no other structure of this formula, so none was compared.", "r²SCAN can give a metal moments that are too large, or that the real one lacks, and can choose the wrong order."], "structure": {"cell": {"a": 4.084, "c": 13.206}, "sites": [["K", "2a", 0, 0, 0], ["Mn", "2c", 0, 0.5, 0.25], ["Cu", "2d", 0, 0.5, 0.75], ["As", "4e", 0, 0, 0.351]], "relaxed_in": "r²SCAN", "before_relaxation": {"source": "a calculated one from the Alexandria database", "space_group": "I-4m2", "cell": {"a": 4.1, "c": 13.17}, "sites": [["K", "2a", 0, 0, 0], ["Mn", "2c", 0, 0.5, 0.25], ["Cu", "2d", 0, 0.5, 0.75], ["As", "4e", 0, 0, 0.3511]]}}, "values": {"formation_energy_eV_per_atom": -0.454, "energy_above_hull_meV_per_atom": 8, "cohesive_energy_eV_per_atom": 3.2, "band_gap_eV": 0.0, "states_at_fermi_level_per_eV_per_atom": 0.32, "unenhanced_sommerfeld_coefficient_mJ_per_K2_per_mol_of_atoms": 0.75, "density_g_per_cm3": 4.63, "volume_Å3_per_atom": 22.03, "magnetic_order": "ferromagnetic", "kind_of_order_is_decided_in_this_method": true, "net_moment_μB_per_formula_unit": 3.0, "dimensions_of_bonding": 3, "is_polar": false, "nearest_neighbours_Å": {"Cu–As": 2.44, "Mn–As": 2.44, "K–As": 3.49}, "neighbours": {"K": "8 As at 3.49 Å [KAs₈ cube]", "Mn": "4 As at 2.44 Å and 4 Cu at 2.89 Å [MnAs₄ tetrahedron, angles 107 to 114°]", "Cu": "4 As at 2.44 Å and 4 Mn at 2.89 Å [CuAs₄ tetrahedron, angles 107 to 114°]", "As": "2 Mn at 2.44 Å, 2 Cu at 2.44 Å and 4 K at 3.49 Å"}, "shortest_distances_of_other_pairs_Å": {"K–Mn": 3.88, "K–Cu": 3.88}, "lowest_mixture_of_other_formulas": [{"formula": "KMn2As2", "space_group": "I4/mmm", "share_of_atoms": 0.464, "formation_energy_eV_per_atom": -0.619, "structure_is_by_analogy": true}, {"formula": "KCu4As2", "space_group": "R-3m", "share_of_atoms": 0.35, "formation_energy_eV_per_atom": -0.225, "structure_is_from": "the Materials Project"}, {"formula": "K3As7", "space_group": "Pbca", "share_of_atoms": 0.143, "formation_energy_eV_per_atom": -0.462, "structure_is_from": "the Materials Project"}, {"formula": "KMnAs", "space_group": "P4/nmm", "share_of_atoms": 0.043, "formation_energy_eV_per_atom": -0.691, "structure_is_from": "the Materials Project"}], "energy_above_that_mixture_meV_per_atom": 8}, "notes_on_the_results": {"notes": ["Through its 4 As, Mn shares edges with 4 Cu, and corners with 4 Mn (Mn–As–Mn 114°). Through its 4 As, Cu shares edges with 4 Mn, and corners with 4 Cu (Cu–As–Cu 114°). That count leaves out K.", "The formation energy is relative to bcc K, antiferromagnetic δ-Mn (lower in r²SCAN than its usual form), fcc Cu and black As (not its usual form)."]}, "run_times": {"relaxation_and_ground_state": ["The learned potential PET-OMat, first guess at the structure, which DFT may not use (5 atoms): 11 s on 4 vCPUs (AMD EPYC).", "r²SCAN single point, 7 runs (spin-polarised): from 15 s (5 atoms, 288 k-points, light settings) to 42 s (10 atoms, 144 k-points, light settings) on 4 vCPUs (Intel Xeon), summing to 3.2 min.", "r²SCAN single point, 3 runs (spin-polarised): from 20 s (10 atoms, 392 k-points) to 91 s (20 atoms, 144 k-points, light settings) on 16 vCPUs (Intel Xeon), summing to 2.2 min.", "r²SCAN relaxation, 3 runs (spin-polarised, 5 steps): from 6 s (5 atoms, 400 k-points) to 43 s (10 atoms, 392 k-points) on 16 vCPUs, summing to 72 s.", "r²SCAN single point with band energies (5 atoms, 784 k-points, bands at 184 k-points, spin-polarised): 9 s on 16 vCPUs (AMD EPYC).", "r²SCAN single point with band energies (5 atoms, 784 k-points, bands at 18 k-points, spin-polarised): 45 s on 4 vCPUs (Intel Xeon).", "Together these used 74 vCPU-minutes."]}}